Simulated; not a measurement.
{"formula": "C4H10N4S2", "space_group": "P2_1/c", "property": "orbital make-up of the electronic states", "method": {"name": "r²SCAN+rVV10, with Löwdin's projections of the states", "program": "our DFT code", "known_error": "In our tests on 61 crystals, our DFT code and VASP agreed within 0.05 eV on a centre and 1 point on a share nine times in ten, but another choice of orbitals often changes a share by 10 to 60% of itself, and typically moves a centre by 0.1 eV, or by 0.3 for an early metal's d and 0.7 for a metal's p."}, "notes": ["Our DFT code projects the states on free atoms' orbitals, made orthogonal by Löwdin's method, and our own script averages over energy, so counts and shares are approximate.", "A shell's centre is the mean energy of the middle 80% of its filled states, over all its element's atoms, and its marks are the means around their 10% and 90% points. Its count includes its share of the bonds, so a formally empty shell has one too.", "Energies are from the valence-band top, and states are counted down to −12 eV. A shell may have gaps between its marks, so its centre is a mean and needn't be a level. Weight in a distant band can pull a mark far out, and the centre too.", "The shares of the highest filled and the lowest empty state are means over any states that are degenerate with them. Those within 0.3 eV can differ, since a flatter band nearby can outweigh that state.", "The rest of the states lies in shells that aren't named, such as most elements' outer s, or in no orbital, as between the atoms.", "The remaining notes are on the crystal's structure and ground state.", "In a crystal of molecules, the gap in r²SCAN+rVV10 was typically 35 to 45% narrower than by G₀W₀ in our tests."], "caution": "Some of these results are doubtful; see the notes after them.", "values": {"filled_shells": {"C 2p": {"electrons_per_atom": 2.5, "centre_eV": -4.85, "lower_mark_eV": -8.6, "upper_mark_eV": -3.3}, "H 1s": {"electrons_per_atom": 0.6, "centre_eV": -6.91, "lower_mark_eV": -10.2, "upper_mark_eV": -3.7}, "N 2p": {"electrons_per_atom": 3.8, "centre_eV": -5.48, "lower_mark_eV": -9.1, "upper_mark_eV": -0.9}, "S 3p": {"electrons_per_atom": 4.3, "centre_eV": -1.64, "lower_mark_eV": -5.7, "upper_mark_eV": -0.1}}, "shares_within_0.3_eV_of_the_valence_band_top_percent": {"S 3p": 70, "N 2p": 28, "H 1s": 1, "C 2p": 1, "the rest": 1}, "shares_within_0.3_eV_of_the_conduction_band_bottom_percent": {"C 2p": 37, "N 2p": 24, "H 1s": 10, "S 3p": 8, "the rest": 20}, "shares_of_the_highest_filled_state_percent": {"S 3p": 73, "N 2p": 26, "the rest": 1}, "shares_of_the_lowest_empty_state_percent": {"C 2p": 37, "N 2p": 23, "S 3p": 9, "H 1s": 8, "the rest": 23}}, "structure": {"cell": {"a": 6.994, "b": 7.68, "c": 16.025, "beta": 102.2}, "sites": [["C", "4e", 0.0393, 0.0911, 0.0108], ["C", "4e", 0.0644, 0.5866, 0.1574], ["C", "4e", 0.4294, 0.0511, 0.4664], ["C", "4e", 0.4497, 0.5234, 0.3619], ["H", "4e", 0.0527, 0.688, 0.5283], ["H", "4e", 0.0903, 0.2574, 0.1157], ["H", "4e", 0.0991, 0.621, 0.3869], ["H", "4e", 0.1335, 0.0459, 0.1411], ["H", "4e", 0.1883, 0.1026, 1.0005], ["H", "4e", 0.2792, 0.0358, 0.4746], ["H", "4e", 0.3468, 0.057, 0.3348], ["H", "4e", 0.3995, 0.6452, 0.8749], ["H", "4e", 0.4185, 0.0044, 0.6297], ["H", "4e", 0.4667, 0.1893, 0.4691], ["N", "4e", 0.0416, 0.13, 0.1013], ["N", "4e", 0.1501, 0.0161, 0.6243], ["N", "4e", 0.3593, 0.6272, 0.392], ["N", "4e", 0.4399, 0.5142, 0.8806], ["S", "4e", 0.0553, 0.2305, 0.2998], ["S", "4e", 0.4224, 0.6184, 0.6779]], "relaxed_in": "r²SCAN+rVV10", "starting_structure": "a measured one from the Crystallography Open Database"}, "ground_state": {"method": "r²SCAN+rVV10", "program": "our DFT code", "energy_above_hull_meV_per_atom": 115, "magnetic_order": "none"}, "notes_on_the_results": {"notes": ["What a shell has below the lowest energy that is counted, as in the 2s bands of N, O and F, is left out, so its count can be short. That limit may run through a band here, so the marks and centres of H 1s may depend on it."]}, "run_times": {"this_property": ["Our DFT code, r²SCAN+rVV10 single point with density of states (80 atoms, 48 k-points, 256-point k-mesh for the density of states): 2.2 min on 16 vCPUs (AMD EPYC)."]}}